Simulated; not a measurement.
{"formula": "Na3NpO4", "space_group": "Fmmm", "property": "relaxed structure and formation energy", "method": {"name": "r²SCAN+U (U = 1 eV on Np)", "program": "dft", "known_error": "On 18 oxides and halides of Np and Pu in our tests, each left out of the fit of its elements' energies, it missed measured formation enthalpies by 0.04 eV per atom on average, but, partly against estimated enthalpies, it put some halides 0.05 to 0.27 too low."}, "notes": ["The values with spin–orbit coupling rest on a further run, with no atom moved and the spins started along c. All the others leave it out.", "The hull is built from a list of measured and predicted phases of these elements, in the same method. Most of those were relaxed by a learned potential and then loosely by DFT, which in a few left the potential's cell as it was.", "The energies of the metals with a U, and of O₂, F₂ and Cl₂, each have a shift that is fitted to measured formation enthalpies.", "A label such as Na1 counts that element's sites, in the structure's order.", "The formation energy is relative to bcc Na, Np's fitted energy and O₂'s fitted energy.", "The moments on neptunium are the spins alone, without the orbital moment, which opposes the spin and is usually as large or larger. The real moments on neptunium, and their order, may be quite different, or they may vanish.", "Neptunium has no stable isotope, so this crystal is radioactive.", "Its gap is called direct or indirect in the zone of the magnetic cell, which is twice as large as the crystal's primitive cell and folds its bands.", "The formation energy isn't corrected for spin–orbit coupling.", "In our tests on NpO₂ and PuO₂, the gap in r²SCAN+U was 0.9 to 1.4 eV too narrow (against the measured gaps in McCleskey et al., J. Appl. Phys. 113, 013515, 2013).", "With spin–orbit coupling a gap in r²SCAN+U is usually too narrow, so it needn't be nearer the real one than the gap without.", "r²SCAN+U can choose the wrong magnetic order, or give one to a crystal that really has none."], "caution": "Some of these results are doubtful; see the notes after them.", "structure": {"cell": {"a": 6.661, "b": 9.509, "c": 13.371}, "sites": [["Na", "8e", 0.25, 0.25, 0], ["Na", "8f", 0.25, 0.25, 0.25], ["Na", "8i", 0, 0, 0.117], ["Np", "8i", 0, 0, 0.3687], ["O", "8d", 0.25, 0, 0.25], ["O", "8g", 0.2776, 0, 0], ["O", "16m", 0, 0.2072, 0.3724]], "relaxed_in": "r²SCAN+U (U = 1 eV on Np)", "before_relaxation": {"source": "a measured one from the Crystallography Open Database", "space_group": "Fmmm", "cell": {"a": 6.673, "b": 9.629, "c": 13.353}, "sites": [["Na", "8e", 0.25, 0.25, 0], ["Na", "8f", 0.25, 0.25, 0.25], ["Na", "8i", 0, 0, 0.1145], ["Np", "8i", 0, 0, 0.3686], ["O", "8d", 0.25, 0, 0.25], ["O", "8g", 0.2508, 0, 0], ["O", "16m", 0, 0.2146, 0.37]]}}, "values": {"formation_energy_eV_per_atom": -2.53, "energy_above_hull_meV_per_atom": 0, "band_gap_eV": 2.04, "gap_is_direct": false, "least_direct_gap_eV": 2.08, "density_g_per_cm3": 5.8, "volume_Å3_per_atom": 13.23, "magnetic_order": "antiferromagnetic", "kind_of_order_is_decided_in_this_method": true, "net_moment_μB_per_formula_unit": 0.0, "band_gap_with_spin_orbit_eV": 1.9, "dimensions_of_bonding": 3, "is_polar": false, "nearest_neighbours_Å": {"Np–O": 1.97, "Na–O": 2.37}, "neighbours": {"Na1": "6 O (2 at 2.38 and 4 at 2.42 Å) [NaO₆ octahedron, angles 77 to 103°]", "Na2": "6 O (4 at 2.37 and 2 at 2.38 Å) [NaO₆ octahedron, angles 80 to 100°]", "Na3": "6 O (2 at 2.42, 2 at 2.44 and 2 at 2.79 Å) [NaO₆ octahedron, uneven bonds, angles 86 to 100°]", "Np": "6 O (2 at 1.97 and 4 at 2.30 Å, the nearest two 177° apart) [NpO₆ octahedron, uneven bonds, angles 80 to 93°]", "O1": "2 Np at 2.30 Å and 4 Na (2 at 2.38 and 2 at 2.44 Å)", "O2": "2 Np at 2.30 Å and 4 Na (2 at 2.38 and 2 at 2.42 Å)", "O3": "1 Np at 1.97 Å and 5 Na (2 at 2.37, 2 at 2.42 and 1 at 2.79 Å)"}, "shortest_distances_of_other_pairs_Å": {"Na–Na": 3.13, "Na–Np": 3.31, "Np–Np": 3.51}, "lowest_mixture_of_other_formulas": [{"formula": "Na4NpO5", "space_group": "I4/m", "share_of_atoms": 0.625, "formation_energy_eV_per_atom": -2.414, "structure_is_from": "the Materials Project"}, {"formula": "Na2NpO3", "space_group": "C2/m", "share_of_atoms": 0.375, "formation_energy_eV_per_atom": -2.675, "structure_is_from": "Alexandria"}], "energy_above_that_mixture_meV_per_atom": -18}, "measured": ["Measured at 298 K: a = 6.673 Å, b = 9.629 Å and c = 13.353 Å (Smith et al., Dalton Transactions, 2015; COD 7036442). The relaxed volume is 1.3% smaller. In the measured cell, the relaxed fractional coordinates put every atom within 0.18 Å of its measured place.", "Measured: volume 13.41 Å³/atom (298 K, diffraction)."], "notes_on_the_results": {"notes": ["DFT reaches this structure both by itself and after a learned potential has taken the relaxation's first steps. No distortion of lower symmetry was looked for, except any that an order of spins or orbitals brings, so the crystal may be unstable against one.", "Another structure of this formula, one built by analogy with a form of Na₃UO₄, in space group Cmmm, lies 12 meV per atom above the crystal.", "The relaxed crystal is itself among the listed phases, and the Materials Project or the COD lists a sample in its space group.", "An order of the f orbitals strains the crystal by up to 0.4%, which is averaged out in the structure that is given.", "Occupations of the f shells' natural orbitals, out of 1 for each spin, with U = 1 eV on Np: Np, majority 1.00, 0.99, 0.45, 0.19 × 2, 0.09, 0.08 and minority 0.30, 0.15, 0.14, 0.08, 0.07, 0.04, 0.00. These 5f orbitals are found without spin–orbit coupling, which would mix them, so the real states are combinations of them.", "The electrons with a U may settle in several states, and this is the lowest that a search found in this cell. The orbitals with a U have less symmetry than the starting structure, and the atoms were free to follow.", "Its band edges weren't searched for again with spin–orbit coupling, so its gap with that may be too wide."]}, "run_times": {"relaxation_and_ground_state": ["r²SCAN+U single point, 16 runs: from 10 s (16 atoms, 48 k-points, light settings) to 59 s (16 atoms, 48 k-points, spin-polarised) on 4 vCPUs (AMD EPYC), summing to 9.8 min.", "r²SCAN+U single point, 12 runs (spin-polarised): from 15 s (32 atoms, 24 k-points, light settings) to 34 s (16 atoms, 45 k-points) on 16 vCPUs (AMD EPYC), summing to 3.9 min.", "r²SCAN+U search for the lowest filling of the orbitals, 5 runs (spin-polarised, light settings): from 28 s (32 atoms, 10 k-points) to 4.3 min (16 atoms, 3×3×3 k-mesh) on 4 vCPUs (AMD EPYC), summing to 9.6 min.", "r²SCAN+U relaxation, 8 runs (spin-polarised): from 18 s (16 atoms, 36 k-points, 2 steps) to 4.0 min (32 atoms, 96 k-points, 4 steps) on 16 vCPUs (AMD EPYC), summing to 9.9 min.", "r²SCAN+U single point with band energies, 3 runs (32 atoms, spin-polarised): from 33 s (18 k-points, bands at 12 k-points) to 2.5 min (96 k-points, bands at 107 k-points) on 16 vCPUs (AMD EPYC), summing to 4.6 min.", "r²SCAN+U+SOC single point with band energies (32 atoms, 18 k-points, bands at 12 k-points): 3.2 min on 16 vCPUs (AMD EPYC).", "Together these used 7.1 vCPU-hours."]}}